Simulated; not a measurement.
{"series": "Ions by the loss of Me from WMeₙ, in the gas", "what_changes": "the number of Me ligands, n", "about": "These values are gathered from the members' own records, and the series may have further members that aren't given here. A pair of members is compared in the methods that have both. The methods disagree on it if two put it in opposite orders, each by more than any stated margin, and it's otherwise too close to tell if one is within that margin. Signs are counted likewise. A percentage is null where the mean size is within the margin. Agreement between methods doesn't show that they're right.", "quantities": [{"quantity": "the threshold at 0 K of dissociative attachment, with the electron on what is lost, in eV", "methods_and_checks": ["A threshold is the least energy that an electron has to bring for the parts at rest, with no barrier or resonance calculated, and a negative one means that the step gives out energy. Single points in PySCF, in a triple-zeta basis with diffuse functions (quadruple zeta for CCSD(T)), on ωB97X-D3(BJ) structures, with a shared spin–orbit shift and, unless the value is vertical, zero-point energy. A member may never have been made. Each ion has the lowest form that any start reached. Other isomers weren't searched for, and may lie lower. Thresholds of attachment aren't checked against measurements."], "members": [{"member": "e⁻ + WMe → W + CH3⁻", "note": "The quintet of W lies too close to its septet to be sure of its spin.", "ωB97M-V": 2.65, "PBE0-D3(BJ)": 2.72, "r²SCAN-D4": 2.67, "B2GP-PLYP-D3(BJ)": 2.8, "CCSD(T)": 2.54}, {"member": "e⁻ + WMe3 → WMe2 + CH3⁻", "ωB97M-V": 2.97, "PBE0-D3(BJ)": 3.03, "r²SCAN-D4": 3.0, "B2GP-PLYP-D3(BJ)": 3.05, "CCSD(T)": 2.89}, {"member": "e⁻ + WMe4 → WMe3 + CH3⁻", "ωB97M-V": 2.95, "PBE0-D3(BJ)": 3.0, "r²SCAN-D4": 3.01, "B2GP-PLYP-D3(BJ)": 3.05, "CCSD(T)": 2.87}, {"member": "e⁻ + WMe5 → WMe4 + CH3⁻", "ωB97M-V": 1.64, "PBE0-D3(BJ)": 1.74, "r²SCAN-D4": 1.7, "B2GP-PLYP-D3(BJ)": 1.82, "CCSD(T)": 1.74}, {"member": "e⁻ + WMe6 → WMe5 + CH3⁻", "ωB97M-V": 1.45, "PBE0-D3(BJ)": 1.51, "r²SCAN-D4": 1.5, "B2GP-PLYP-D3(BJ)": 1.6, "CCSD(T)": 1.52}], "agreement": {"margin": 0.05, "all methods": {"on_each_member's_sign": {"agree": 5, "disagree": 0}, "on_each_pair's_order": {"agree": 9, "disagree": 0, "too_close_to_tell": 1}}, "PBE0-D3(BJ) against ωB97M-V": {"on_each_member's_sign": {"agree": 5, "disagree": 0}, "on_each_pair's_order": {"agree": 9, "disagree": 0, "too_close_to_tell": 1}, "mean_difference": 0.068, "mean_absolute_difference_as_percent_of_the_mean_size": 2.9, "mean_absolute_difference_in_changes_between_members_as_percent_of_their_mean_size": 2.5}, "r²SCAN-D4 against ωB97M-V": {"on_each_member's_sign": {"agree": 5, "disagree": 0}, "on_each_pair's_order": {"agree": 9, "disagree": 0, "too_close_to_tell": 1}, "mean_difference": 0.044, "mean_absolute_difference_as_percent_of_the_mean_size": 1.9, "mean_absolute_difference_in_changes_between_members_as_percent_of_their_mean_size": 2.5}, "B2GP-PLYP-D3(BJ) against ωB97M-V": {"on_each_member's_sign": {"agree": 5, "disagree": 0}, "on_each_pair's_order": {"agree": 9, "disagree": 0, "too_close_to_tell": 1}, "mean_difference": 0.132, "mean_absolute_difference_as_percent_of_the_mean_size": 5.7, "mean_absolute_difference_in_changes_between_members_as_percent_of_their_mean_size": 5.7}, "CCSD(T) against ωB97M-V": {"on_each_member's_sign": {"agree": 5, "disagree": 0}, "on_each_pair's_order": {"agree": 9, "disagree": 0, "too_close_to_tell": 1}, "mean_difference": -0.02, "mean_absolute_difference_as_percent_of_the_mean_size": 3.8, "mean_absolute_difference_in_changes_between_members_as_percent_of_their_mean_size": 13.1}}}, {"quantity": "the threshold at 0 K of dissociative ionisation, in eV", "methods_and_checks": ["A threshold is the least energy that an electron has to bring for the parts at rest, with no barrier or resonance calculated, and a negative one means that the step gives out energy. Single points in PySCF, in a triple-zeta basis with diffuse functions (quadruple zeta for CCSD(T)), on ωB97X-D3(BJ) structures, with a shared spin–orbit shift and, unless the value is vertical, zero-point energy. A member may never have been made. Each ion has the lowest form that any start reached. Other isomers weren't searched for, and may lie lower. The check that follows covers only the members that are marked as within it. On 16 measured thresholds of dissociative ionisation (of halomethanes, three hydrides and three carbonyls), ωB97M-V is off by a mean of 0.25 eV (2.1%), which passes the limit of 3% that was set beforehand, as do its trends."], "members": [{"member": "e⁻ + WMe → W⁺ + CH3 + 2 e⁻", "ωB97M-V": 10.28, "PBE0-D3(BJ)": 10.46, "r²SCAN-D4": 10.46, "B2GP-PLYP-D3(BJ)": 10.27, "CCSD(T)": 10.23}, {"member": "e⁻ + WMe4 → WMe3⁺ + CH3 + 2 e⁻", "note": "The singlet of WMe3⁺ lies too close to its triplet to be sure of its spin.", "ωB97M-V": 9.92, "PBE0-D3(BJ)": 9.82, "r²SCAN-D4": 9.71, "B2GP-PLYP-D3(BJ)": 9.86, "CCSD(T)": 9.92}, {"member": "e⁻ + WMe5 → WMe4⁺ + CH3 + 2 e⁻", "ωB97M-V": 8.3, "PBE0-D3(BJ)": 8.2, "r²SCAN-D4": 8.06, "B2GP-PLYP-D3(BJ)": 8.3, "CCSD(T)": 8.47}, {"member": "e⁻ + WMe6 → WMe5⁺ + CH3 + 2 e⁻", "ωB97M-V": 8.1, "PBE0-D3(BJ)": 7.89, "r²SCAN-D4": 7.73, "B2GP-PLYP-D3(BJ)": 8.01, "CCSD(T)": 8.19}], "agreement": {"margin": 0.05, "all methods": {"on_each_member's_sign": {"agree": 4, "disagree": 0}, "on_each_pair's_order": {"agree": 6, "disagree": 0}}, "PBE0-D3(BJ) against ωB97M-V": {"on_each_member's_sign": {"agree": 4, "disagree": 0}, "on_each_pair's_order": {"agree": 6, "disagree": 0}, "mean_difference": -0.0575, "mean_absolute_difference_as_percent_of_the_mean_size": 1.6, "mean_absolute_difference_in_changes_between_members_as_percent_of_their_mean_size": 14.3}, "r²SCAN-D4 against ωB97M-V": {"on_each_member's_sign": {"agree": 4, "disagree": 0}, "on_each_pair's_order": {"agree": 6, "disagree": 0}, "mean_difference": -0.16, "mean_absolute_difference_as_percent_of_the_mean_size": 2.7, "mean_absolute_difference_in_changes_between_members_as_percent_of_their_mean_size": 20.6}, "B2GP-PLYP-D3(BJ) against ωB97M-V": {"on_each_member's_sign": {"agree": 4, "disagree": 0}, "on_each_pair's_order": {"agree": 6, "disagree": 0}, "mean_difference": -0.04, "mean_absolute_difference_as_percent_of_the_mean_size": 0.4, "mean_absolute_difference_in_changes_between_members_as_percent_of_their_mean_size": 3.9}, "CCSD(T) against ωB97M-V": {"on_each_member's_sign": {"agree": 4, "disagree": 0}, "on_each_pair's_order": {"agree": 6, "disagree": 0}, "mean_difference": 0.0525, "mean_absolute_difference_as_percent_of_the_mean_size": 0.8, "mean_absolute_difference_in_changes_between_members_as_percent_of_their_mean_size": 9.2}}}, {"quantity": "the threshold at 0 K of dissociative attachment, with the electron on what remains, in eV", "methods_and_checks": ["A threshold is the least energy that an electron has to bring for the parts at rest, with no barrier or resonance calculated, and a negative one means that the step gives out energy. Single points in PySCF, in a triple-zeta basis with diffuse functions (quadruple zeta for CCSD(T)), on ωB97X-D3(BJ) structures, with a shared spin–orbit shift and, unless the value is vertical, zero-point energy. A member may never have been made. Each ion has the lowest form that any start reached. Other isomers weren't searched for, and may lie lower. Thresholds of attachment aren't checked against measurements."], "members": [{"member": "e⁻ + WMe → W⁻ + CH3", "ωB97M-V": 1.65, "PBE0-D3(BJ)": 1.89, "r²SCAN-D4": 1.85, "B2GP-PLYP-D3(BJ)": 1.74, "CCSD(T)": 1.49}, {"member": "e⁻ + WMe4 → WMe3⁻ + CH3", "note": "In ωB97M-V, WMe3⁻ is a mixture of spins (⟨S²⟩ is 2.25, against 2.00 for a pure triplet), and no energy is corrected for that.", "ωB97M-V": 2.76, "PBE0-D3(BJ)": 2.73, "r²SCAN-D4": 2.65, "B2GP-PLYP-D3(BJ)": 2.84, "CCSD(T)": 2.49}, {"member": "e⁻ + WMe5 → WMe4⁻ + CH3", "ωB97M-V": 1.55, "PBE0-D3(BJ)": 1.71, "r²SCAN-D4": 1.63, "B2GP-PLYP-D3(BJ)": 1.64, "CCSD(T)": 1.48}, {"member": "e⁻ + WMe6 → WMe5⁻ + CH3", "ωB97M-V": 0.48, "PBE0-D3(BJ)": 0.64, "r²SCAN-D4": 0.66, "B2GP-PLYP-D3(BJ)": 0.74, "CCSD(T)": 0.6}], "agreement": {"margin": 0.05, "all methods": {"on_each_member's_sign": {"agree": 4, "disagree": 0}, "on_each_pair's_order": {"agree": 5, "disagree": 0, "too_close_to_tell": 1}}, "PBE0-D3(BJ) against ωB97M-V": {"on_each_member's_sign": {"agree": 4, "disagree": 0}, "on_each_pair's_order": {"agree": 6, "disagree": 0}, "mean_difference": 0.133, "mean_absolute_difference_as_percent_of_the_mean_size": 9.2, "mean_absolute_difference_in_changes_between_members_as_percent_of_their_mean_size": 11.7}, "r²SCAN-D4 against ωB97M-V": {"on_each_member's_sign": {"agree": 4, "disagree": 0}, "on_each_pair's_order": {"agree": 6, "disagree": 0}, "mean_difference": 0.0875, "mean_absolute_difference_as_percent_of_the_mean_size": 8.9, "mean_absolute_difference_in_changes_between_members_as_percent_of_their_mean_size": 14.8}, "B2GP-PLYP-D3(BJ) against ωB97M-V": {"on_each_member's_sign": {"agree": 4, "disagree": 0}, "on_each_pair's_order": {"agree": 6, "disagree": 0}, "mean_difference": 0.13, "mean_absolute_difference_as_percent_of_the_mean_size": 8.1, "mean_absolute_difference_in_changes_between_members_as_percent_of_their_mean_size": 7.8}, "CCSD(T) against ωB97M-V": {"on_each_member's_sign": {"agree": 4, "disagree": 0}, "on_each_pair's_order": {"agree": 5, "disagree": 0, "too_close_to_tell": 1}, "mean_difference": -0.095, "mean_absolute_difference_as_percent_of_the_mean_size": 9.6, "mean_absolute_difference_in_changes_between_members_as_percent_of_their_mean_size": 18.2}}}]}